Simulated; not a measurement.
{"conductor": "Mo (bcc)", "boundary": "Σ3 (111)[1-10] symmetric tilt boundary", "disorientation_deg": 60.0, "guest": "P", "series": ["The resistance that guests add to the Σ3 (111)[1-10] symmetric tilt boundary of Mo (bcc)", "The resistance that P adds to conductors' grain boundaries"], "method": "Landauer transmission at zero bias between two semi-infinite perfect crystals, from plane-wave PAW DFT in our DFT code, in r²SCAN, PBEsol and LAK (the meta-GGA of Lebeda, Aschebrock and Kümmel), all on one structure. The junction's potential comes from a slab of 54 atoms, with about 15 Å or more of each crystal, k-points that span 38 Å or more, a Gaussian smearing of 0.1 eV and no search for lower electronic states. Each crystal's potential comes from a bulk run of its own. The plane waves fade out smoothly around 450 eV in r²SCAN, 300 eV in PBEsol and 570 eV in LAK. The conductance per area, G, is averaged over the electrons' energies at 300 K, with the atoms at rest, and is summed over 1,257 inequivalent k-points in r²SCAN, which the program refined. With G₁ and G₂ the perfect crystals' ballistic conductances, the specific resistance is 1/G − (1/G₁ + 1/G₂)/2, a formula that takes the arriving electrons' directions to be randomised. 1 fΩ m² is 10⁻¹⁵ Ω m². Those sizes and methods are of the cell with 5.82 guests per nm². The clean boundary has the same cutoffs, in its own repeat.", "structure_found_by": "The clean boundary is flat, ordered and at 0 K. 2,861 trials on interatomic potentials, ranked by the learned potential PET-MAD, proposed its forms. r²SCAN relaxed the best in a periodic bicrystal, whose boundaries are about 14 Å apart, and this is the lowest that ended soundly, or the simplest that ties with it. It was then set between two perfect crystals at r²SCAN's lattice, which were held at the offset of that bicrystal's grains, and r²SCAN relaxed the 19 Å between them again, in a slab with about 7 Å or more of each. At 1.45 guests per nm², a learned potential proposed the guest's sites, r²SCAN relaxed 8 of them, and the lowest sound one was taken. Each denser cell starts from that site in a smaller repeat, with no new search, so it needn't be the lowest form at its coverage, and whether it would form wasn't calculated. Every cell was relaxed as a bicrystal with guests at one of its two boundaries, whose grains could part and slide, and then between perfect crystals as the clean one was. The guests are an ordered array, and not a random one. The dilute guest had no moment over 0.1 μB, so no cell has spin.", "tests": "On 15 ordered grain boundaries in 11 conductors, 25 Å of each crystal in the slab changed the resistance by at most 0.5%. Relaxing a region about 10 Å thicker around each of those boundaries changed its resistance by at most 2%. As a second code, SIESTA with TBtrans repeated 200 of our smaller ordered boundaries in PBEsol, on the same structures and by the same formula. Of those, 95 had a guest, and 183 were drawn at random. It gave no result on 2 more. Our DFT code's whole resistance differed from SIESTA's by a median 1.3%, and by at most 20%. In seven null tests, in which the guest was the host's own atom in a shaken supercell, the resistance came within 1.5% of the clean boundary's, and our margin for a real change is twice that. Without the refined run, what the guests add in the main method moved by a median 0.2% of the clean boundary's resistance, and by at most 3%, in 51 cells of 19 cases. A null test at copper's coherent twin was then 3.6% off, so without that run the margin is 7% at a boundary that reflects under a tenth.", "lab_check": "We found no usable measurement of what a known amount of an impurity adds to a boundary's resistance. On elemental metals' clean boundaries this method missed its lab check, as in earlier studies, since real polycrystals resisted up to several times as much.", "doubts": ["Some of these results are doubtful; see the notes after them."], "the_dilute_site": {"about": "In r²SCAN, PBEsol and RPBE, on r²SCAN's structures, scaled to each method's lattice, at a fixed length and at 0 K. A negative energy favours the boundary over the guest's lowest site in the bulk. In 20 tests, twice the area moved such an energy by about 0.04 eV on average (3 to 6% of the mean size), and by 0.2 eV at most. The lab check above isn't of these energies.", "sort": "an added atom", "distance_from_the_boundary's_plane_A": 0.01, "segregation_energy_eV": {"r²SCAN": -1.83, "PBEsol": -1.58, "RPBE": -1.64}}, "by_coverage": [{"guests_per_nm2": 1.45, "guests'_spacing_along_their_rows_and_between_those_A": [8.9, 7.7], "doubts": ["Some of these results are doubtful; see the notes after them."], "results": {"r²SCAN": {"specific_resistance_fOhm_m2": 0.828, "conductance_per_fOhm_m2": 0.6047, "perfect_crystal's_ballistic_conductance_per_fOhm_m2": 1.21, "percent_of_channels_reflected": 50.1, "program's_estimate_of_the_k_sum's_error_in_the_conductance_percent": 0.8}, "PBEsol": {"specific_resistance_fOhm_m2": 0.799, "conductance_per_fOhm_m2": 0.6262, "perfect_crystal's_ballistic_conductance_per_fOhm_m2": 1.25, "percent_of_channels_reflected": 50.0, "program's_estimate_of_the_k_sum's_error_in_the_conductance_percent": 0.8}, "LAK": {"specific_resistance_fOhm_m2": 0.864, "conductance_per_fOhm_m2": 0.5794, "perfect_crystal's_ballistic_conductance_per_fOhm_m2": 1.16, "percent_of_channels_reflected": 50.1, "program's_estimate_of_the_k_sum's_error_in_the_conductance_percent": 0.8}}, "clean_boundary's_specific_resistance_fOhm_m2": {"r²SCAN": 0.787, "PBEsol": 0.772, "LAK": 0.807}, "added_resistance_fOhm_m2": {"r²SCAN": 0.041, "PBEsol": 0.027, "LAK": 0.057}, "added_as_percent_of_the_clean": {"r²SCAN": 5, "PBEsol": 3, "LAK": 7}, "agreement": "All 3 methods with a value have it raise the resistance, by 3% to 7%.", "in_r²SCAN": {"guest's_neighbours_within_1.25_times_its_shortest_bonds_A": {"Mo": [2.25, 2.25, 2.57, 2.57, 2.57]}, "widening_over_the_clean_boundary_A": 0.2, "grains'_slide_from_the_start_A": 0.23, "largest_change_in_a_distance_under_3.5_A_from_the_start_A": 0.13, "guest's_Bader_charge_e": -1.06}, "notes_on_the_results": {"doubts": ["In r²SCAN and PBEsol and LAK this cell or the clean one lacks the second, refined self-consistent run, so their difference is less sure."]}}, {"guests_per_nm2": 2.91, "guests'_spacing_along_their_rows_and_between_those_A": [4.5, 7.7], "doubts": ["Some of these results are doubtful; see the notes after them."], "results": {"r²SCAN": {"specific_resistance_fOhm_m2": 0.871, "conductance_per_fOhm_m2": 0.5888, "perfect_crystal's_ballistic_conductance_per_fOhm_m2": 1.21, "percent_of_channels_reflected": 51.3, "program's_estimate_of_the_k_sum's_error_in_the_conductance_percent": 0.8}, "PBEsol": {"specific_resistance_fOhm_m2": 0.849, "conductance_per_fOhm_m2": 0.6069, "perfect_crystal's_ballistic_conductance_per_fOhm_m2": 1.25, "percent_of_channels_reflected": 51.5, "program's_estimate_of_the_k_sum's_error_in_the_conductance_percent": 0.7}, "LAK": {"specific_resistance_fOhm_m2": 0.904, "conductance_per_fOhm_m2": 0.5668, "perfect_crystal's_ballistic_conductance_per_fOhm_m2": 1.16, "percent_of_channels_reflected": 51.2, "program's_estimate_of_the_k_sum's_error_in_the_conductance_percent": 0.8}}, "clean_boundary's_specific_resistance_fOhm_m2": {"r²SCAN": 0.787, "PBEsol": 0.772, "LAK": 0.807}, "added_resistance_fOhm_m2": {"r²SCAN": 0.085, "PBEsol": 0.076, "LAK": 0.097}, "added_as_percent_of_the_clean": {"r²SCAN": 11, "PBEsol": 10, "LAK": 12}, "agreement": "All 3 methods with a value have it raise the resistance, by 10% to 12%.", "in_r²SCAN": {"guest's_neighbours_within_1.25_times_its_shortest_bonds_A": {"Mo": [2.27, 2.27, 2.56, 2.56, 2.61]}, "widening_over_the_clean_boundary_A": 0.34, "grains'_slide_from_the_start_A": 0.3, "largest_change_in_a_distance_under_3.5_A_from_the_start_A": 0.23, "guest's_Bader_charge_e": -1.07}, "notes_on_the_results": {"doubts": ["In r²SCAN and PBEsol and LAK this cell or the clean one lacks the second, refined self-consistent run, so their difference is less sure."]}}, {"guests_per_nm2": 5.82, "guests'_spacing_along_their_rows_and_between_those_A": [4.5, 3.9], "doubts": ["Some of these results are doubtful; see the notes after them."], "results": {"r²SCAN": {"specific_resistance_fOhm_m2": 1.19, "conductance_per_fOhm_m2": 0.4956, "perfect_crystal's_ballistic_conductance_per_fOhm_m2": 1.21, "percent_of_channels_reflected": 59.0, "program's_estimate_of_the_k_sum's_error_in_the_conductance_percent": 0.7}, "PBEsol": {"specific_resistance_fOhm_m2": 1.12, "conductance_per_fOhm_m2": 0.5203, "perfect_crystal's_ballistic_conductance_per_fOhm_m2": 1.25, "percent_of_channels_reflected": 58.4, "program's_estimate_of_the_k_sum's_error_in_the_conductance_percent": 0.8}, "LAK": {"specific_resistance_fOhm_m2": 1.28, "conductance_per_fOhm_m2": 0.4675, "perfect_crystal's_ballistic_conductance_per_fOhm_m2": 1.16, "percent_of_channels_reflected": 59.8, "program's_estimate_of_the_k_sum's_error_in_the_conductance_percent": 0.7}}, "clean_boundary's_specific_resistance_fOhm_m2": {"r²SCAN": 0.787, "PBEsol": 0.772, "LAK": 0.807}, "added_resistance_fOhm_m2": {"r²SCAN": 0.404, "PBEsol": 0.349, "LAK": 0.471}, "added_as_percent_of_the_clean": {"r²SCAN": 51, "PBEsol": 45, "LAK": 58}, "agreement": "All 3 methods with a value have it raise the resistance, by 45% to 58%.", "in_r²SCAN": {"guest's_neighbours_within_1.25_times_its_shortest_bonds_A": {"Mo": [2.33, 2.37, 2.48, 2.67, 2.67, 2.69, 2.7, 2.86, 2.86]}, "widening_over_the_clean_boundary_A": 0.6, "grains'_slide_from_the_start_A": 0.71, "largest_change_in_a_distance_under_3.5_A_from_the_start_A": 0.67, "guest's_Bader_charge_e": -1.07}, "notes_on_the_results": {"doubts": ["From its start at the searched site the grains slid by 0.7 Å, and neighbours' distances changed by up to 0.7 Å. So the boundary has changed its form, and the added resistance includes that.", "In r²SCAN and PBEsol and LAK this cell or the clean one lacks the second, refined self-consistent run, so their difference is less sure.", "In the transmission's longer slab r²SCAN leaves a force of 0.11 eV/Å on a relaxed atom."]}}], "the_boundary": {"about": "In r²SCAN, for the clean boundary in the periodic bicrystal. A bond joins atoms within 3.8 Å. An atom is disturbed if its neighbours lie, as a root mean square, over a tenth of the shortest bond from their places in either grain.", "lattice_constants_A": [3.151, 3.151, 3.151], "energy_J_m2": 2.026, "excess_volume_A3_per_A2": 0.26, "repeat's_area_A2": 17.2, "the_boundary's_plane_is": "no mirror or glide plane", "disturbed_atoms_per_nm2": 29.1, "net_bonds_missing_per_nm2": 23.3, "shortest_distances_A": {"bicrystal": {"Mo–Mo": 2.44}, "bulk": {"Mo–Mo": 2.73}}}, "structure_at_5.82_guests_per_nm2": {"guest's_place_among_the_atoms_between_counted_from_0": 10, "repeat_in_the_plane_A": [[4.4559, 0.0, 0.0], [2.2279, 3.8589, 0.0]], "lower_crystal": {"fills_the_heights_below_A": 4.232, "vectors_A": [[2.2279, -3.8589, 0.0], [4.4559, 0.0, 0.0], [2.2279, -1.2863, 0.9096]], "atoms_A": [["Mo", 1.127, 0.621, 6.506]]}, "atoms_between_A": [["Mo", 5.583, 3.193, 4.691], ["Mo", 3.356, 1.906, 5.584], ["Mo", 1.128, 0.62, 6.512], ["Mo", 5.585, 3.192, 7.415], ["Mo", 3.36, 1.904, 8.336], ["Mo", 1.131, 0.619, 9.208], ["Mo", 5.589, 3.19, 10.153], ["Mo", 3.352, 1.909, 11.063], ["Mo", 1.139, 0.614, 11.893], ["Mo", 5.498, 3.244, 12.851], ["P", 0.612, 0.923, 14.145], ["Mo", 2.95, 2.147, 14.563], ["Mo", 5.175, 3.436, 15.511], ["Mo", 0.735, 0.853, 16.511], ["Mo", 2.959, 2.142, 17.348], ["Mo", 5.191, 3.426, 18.268], ["Mo", 0.737, 0.853, 19.199], ["Mo", 2.967, 2.138, 20.098], ["Mo", 5.193, 3.426, 21.005], ["Mo", 0.737, 0.853, 21.92], ["Mo", 2.966, 2.139, 22.828], ["Mo", 5.193, 3.425, 23.734]], "upper_crystal": {"fills_the_heights_above_A": 24.188, "vectors_A": [[-2.2279, 3.8589, 0.0], [-4.4559, 0.0, 0.0], [-2.2279, 1.2863, 0.9096]], "atoms_A": [["Mo", 5.194, 3.425, 21.005]]}}, "notes_on_the_results": {"doubts": ["The dilute search set a lower form aside, since the host changed in it or the guest left."]}, "run_times": ["r²SCAN relaxation between two leads, in our DFT code, 2 runs (37 to 38 atoms): 53 to 61 s each on 16 vCPUs (AMD EPYC).", "r²SCAN relaxation of a bicrystal and its third vector, in our DFT code (121 atoms): 274 s on 32 vCPUs (AMD EPYC).", "r²SCAN relaxation of a bicrystal and its third vector, in our DFT code (120 atoms): 15 s on one H200.", "r²SCAN relaxation between two leads, in our DFT code, 2 runs (75 to 149 atoms): 159 to 1,590 s each on 32 vCPUs (AMD EPYC, Intel Xeon).", "r²SCAN transmission in our DFT code (213 atoms): 406 s on one H100.", "PBEsol transmission in our DFT code (213 atoms): 378 s on one H100.", "LAK transmission in our DFT code (213 atoms): 460 s on one H100.", "r²SCAN transmission in our DFT code, 2 runs (53 to 54 atoms): 721 to 1,163 s each on 16 vCPUs (AMD EPYC, Intel Xeon).", "PBEsol transmission in our DFT code, 2 runs (53 to 54 atoms): 603 to 620 s each on 16 vCPUs (AMD EPYC).", "LAK transmission in our DFT code, 2 runs (53 to 54 atoms): 1,022 to 1,828 s each on 16 vCPUs (AMD EPYC).", "r²SCAN relaxation of a bicrystal and its third vector, in our DFT code, 4 runs (30 to 61 atoms): 35 to 152 s each on 16 vCPUs (AMD EPYC).", "r²SCAN transmission in our DFT code (107 atoms): 4,332 s on 32 vCPUs (Intel Xeon).", "PBEsol transmission in our DFT code (107 atoms): 1,866 s on 32 vCPUs (Intel Xeon).", "LAK transmission in our DFT code (107 atoms): 1,373 s on 32 vCPUs (AMD EPYC)."]}